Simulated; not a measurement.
{"formula": "KLaZrO4", "space_group": "P-42_1m", "property": "refractive index and optical absorption", "method": {"name": "r²SCAN by independent particles, moved to HSE06's gap, without excitons, local fields, phonons or spin–orbit coupling", "program": "dft", "known_error": "In our tests on 54 crystals with direct gaps over 1.2 eV, it missed the refractive index measured below the gap by 3% on average, while Abbe numbers were about a quarter too high, and absorption near the edge was often only half the measured."}, "notes": ["r²SCAN misplaces the f levels of La, so the transitions from or to them are unreliable.", "The remaining notes are on the crystal's structure and ground state.", "The gap in r²SCAN is typically 20 to 30% too narrow, by our tests."], "values": {"refractive_index_at_long_wavelengths": 1.9, "electronic_permittivity": 3.62, "refractive_index_at_589_nm": 1.93, "refractive_index_at_589_nm_by_polarisation": {"across c": 1.91, "along c": 1.98}, "birefringence_at_long_wavelengths": 0.063, "birefringence_at_589_nm": 0.065, "abbe_number": 41, "onset_of_direct_absorption_at_1_per_μm_eV": 5.43, "onset_above_band_gap_eV": 0.21, "onset_of_direct_absorption_at_10_per_μm_eV": 6.4, "direct_absorption_at_589_nm_per_μm": 0, "efficiency_of_an_ideal_solar_cell_0.5_μm_thick_by_direct_absorption_percent": 0.0}, "structure": {"cell": {"a": 5.732, "c": 13.688}, "sites": [["K", "4e", 0.2388, 0.7388, 0.0858], ["La", "4e", 0.2305, 0.7305, 0.3994], ["Zr", "4e", 0.2443, 0.7443, 0.7522], ["O", "2c", 0, 0.5, 0.264], ["O", "2c", 0, 0.5, 0.6992], ["O", "4d", 0, 0, 0.2858], ["O", "4e", 0.2279, 0.7279, 0.8908], ["O", "4e", 0.3021, 0.8021, 0.5632]], "relaxed_in": "r²SCAN", "starting_structure": "a guess, made by putting other elements into another crystal's structure, and relaxing or resizing it with learned potentials"}, "ground_state": {"method": "r²SCAN", "program": "dft", "energy_above_hull_meV_per_atom": 3, "magnetic_order": "none"}, "notes_on_the_results": {"notes": ["Every transition is moved up by 1.04 eV, which makes the least direct gap 5.26 eV, as in HSE06. The band gap in HSE06 is 5.23 eV, and without phonons nothing is absorbed between the two.", "The transition across r²SCAN's least direct gap, at Γ, is forbidden or nearly so: its Kane energy 2|p|²/m is under 0.01 eV. The first transition at that point whose mean Kane energy is 1 eV or more lies 1.23 eV higher.", "Some polarisation reaches 1 per μm at 5.37 eV, and at 6.04 eV all of them do, a spread of 0.67 eV. By axis, it is first reached at 5.37 eV across c and 6.04 eV along c.", "Up to 12 eV, the mean ε₂, smoothed by 0.1 eV, has peaks of 5.4 at 8.3 eV and 5.9 at 10.2 eV.", "The onsets share the error of HSE06's gap. In our tests on crystals other than halides to which it gave 4 to 6 eV, HSE06 missed 14 measured band gaps by 0.4 eV on average, nearly always too narrow, and 28 edges of absorption by as much, either way."]}, "run_times": {"this_property": ["HSE06 single point with band energies (28 atoms, 16 k-points, bands at 4 k-points): 55 s on 16 vCPUs (Intel Xeon).", "r²SCAN single point with independent-particle optics (28 atoms, 36 k-points, 272 bands, k·p interpolation between the k-points): 3.5 min on 4 vCPUs (Intel Xeon).", "r²SCAN single point with independent-particle optics (28 atoms, 36 k-points, 1 k-point for the optics, 120 empty bands): 88 s on 4 vCPUs (Intel Xeon).", "Together these used 35 vCPU-minutes."]}}